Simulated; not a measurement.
{"formula": "RbFe2PdCl8", "space_group": "C2/m", "property": "orbital make-up of the electronic states", "method": {"name": "r²SCAN+U+rVV10 (U = 2.5 eV on Fe), with Löwdin's projections of the states", "program": "our DFT code", "known_error": "In our tests on eleven compounds of Cr to Ni, VASP's U, which acts on other orbitals than our DFT code's, gave the d states 1 to 9 points more of the valence edge, in one made the lowest empty state another band's, and moved the d states' centre up by up to 0.4 eV and the anion's p down by up to 0.6 in the five where those were compared, while another choice of orbitals often changes a share by 10 to 60% of itself."}, "notes": ["Our DFT code projects the states on free atoms' orbitals, made orthogonal by Löwdin's method, and our own script averages over energy, so counts and shares are approximate.", "A shell's centre is the mean energy of the middle 80% of its filled states, over all its element's atoms, and its marks are the means around their 10% and 90% points. Its count includes its share of the bonds, so a formally empty shell has one too.", "Energies are from the valence-band top, and states are counted down to −12 eV, or −17 for Rb 4p and Cl 3p. A shell may have gaps between its marks, so its centre is a mean and needn't be a level. Weight in a distant band can pull a mark far out, and the centre too.", "The U lowers the filled states of the shell that it acts on and raises the empty ones, so these figures depend on its size.", "The shares of the highest filled and the lowest empty state are means over any states that are degenerate with them. Those within 0.3 eV can differ, since a flatter band nearby can outweigh that state.", "The rest of the states lies in shells that aren't named, such as most elements' outer s, or in no orbital, as between the atoms. Most metals' empty p shells aren't projected on, so their neighbours' counts and shares take in part of that weight.", "These states are calculated without spin–orbit coupling, which would split Rb 4p.", "The remaining notes are on the crystal's structure and ground state.", "r²SCAN+U+rVV10 can choose the wrong magnetic order, or give one to a crystal that really has none."], "caution": "The crystal's structure or ground state is in some doubt; see the notes after the results.", "values": {"filled_shells": {"Rb 4p": {"electrons_per_atom": 6.0, "centre_eV": -10.37, "lower_mark_eV": -10.4, "upper_mark_eV": -10.3}, "Fe 3d": {"electrons_per_atom": 5.9, "centre_eV": -6.66, "lower_mark_eV": -7.5, "upper_mark_eV": -2.8}, "Pd 4d": {"electrons_per_atom": 9.0, "centre_eV": -1.44, "lower_mark_eV": -4.5, "upper_mark_eV": -0.5}, "Cl 3p": {"electrons_per_atom": 5.5, "centre_eV": -3.34, "lower_mark_eV": -5.3, "upper_mark_eV": -2.0}}, "shares_within_0.3_eV_of_the_valence_band_top_percent": {"Pd 4d": 40, "Cl 3p": 31, "Fe 3d": 23, "the rest": 5}, "shares_within_0.3_eV_of_the_conduction_band_bottom_percent": {"Fe 3d": 81, "Cl 3p": 14, "Pd 4d": 1, "the rest": 4}, "shares_of_the_highest_filled_state_percent": {"Pd 4d": 38, "Cl 3p": 35, "Fe 3d": 23, "the rest": 4}, "shares_of_the_lowest_empty_state_percent": {"Fe 3d": 81, "Cl 3p": 16, "the rest": 3}}, "structure": {"cell": {"a": 12.635, "b": 6.676, "c": 8.298, "beta": 111.76}, "sites": [["Rb", "2a", 0, 0, 0], ["Fe", "4i", 0.1933, 0, 0.6621], ["Pd", "2d", 0, 0.5, 0.5], ["Cl", "4i", 0.1883, 0, 0.3957], ["Cl", "4i", 0.368, 0, 0.8532], ["Cl", "8j", 0.0967, 0.2551, 0.7197]], "relaxed_in": "r²SCAN+U+rVV10 (U = 2.5 eV on Fe)", "starting_structure": "a calculated one from the Alexandria database"}, "ground_state": {"method": "r²SCAN+U+rVV10", "program": "our DFT code", "energy_above_hull_meV_per_atom": 101, "magnetic_order": "antiferromagnetic"}, "notes_on_the_results": {"notes": ["The highest energy at which Rb 4p holds most of the states is −10.33 eV, and the next band begins 2.65 eV above that.", "The remaining notes are on the crystal's structure and ground state.", "The crystal has moments on Pd, which has no U, and in our tests on such compounds the gap in r²SCAN+U+rVV10 was typically a third of HSE06's."]}, "run_times": {"this_property": ["Our DFT code, r²SCAN+U+rVV10 single point with density of states (24 atoms, 5×5×5 k-mesh, 10×10×10 k-mesh for the density of states, spin-polarised): 6.3 min on 16 vCPUs (Intel Xeon)."]}}